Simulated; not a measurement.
{"formula": "K3CoF6", "space_group": "C2/m", "property": "phonon spectrum", "method": {"name": "harmonic phonons by finite displacements in r²SCAN+U", "program": "Our DFT code for the forces and phonopy 4.13 for the interpolation, with our own scripts for the force constants and sums", "known_error": "In our tests of r²SCAN, 11 of 136 crystals with a measured structure had an imaginary mode, and in 7 crystals whose lowest mode was at 20i to 73i cm⁻¹, VASP's lay within 9 cm⁻¹ of it."}, "notes": ["The force constants are from frozen waves at 6 distinct wavevectors, on a superlattice that is at least 11 Å across.", "The LO–TO splitting is from Born charges and ε∞ found by perturbation theory in our DFT code with PBEsol+U, on the crystal as relaxed in PBEsol+U, with a U of 3.32 eV on Co, so the longitudinal modes and the highest frequency are less sure than the rest.", "The optical frequencies at Γ are without the shift of the longitudinal modes.", "The zone's boundary is listed only where a wave doubles the cell.", "The dispersion's lines are in the reciprocal axes of the conventional cell, and run from Γ up to the wave that doubles the primitive cell. A point with * is interpolated, which is least sure for the lowest branches, and can make a real mode imaginary. At ζ = 0 the longitudinal modes have their shift for that direction.", "A negative frequency is an imaginary one.", "Wavevectors q are in the reciprocal axes of the conventional cell.", "The remaining notes are on the crystal's structure and ground state.", "In our tests on five chlorides and bromides, the gap in r²SCAN with a U was up to 1.5 eV too narrow. We have tested no fluoride, whose gap may be several eV too narrow.", "r²SCAN+U can choose the wrong magnetic order, or give one to a crystal that really has none.", "With a U, an order of the d orbitals can distort a crystal far more than it really does."], "caution": "Some of these results are doubtful; see the notes after them.", "structure": {"cell": {"a": 10.35, "b": 6.025, "c": 6.216, "beta": 122.82}, "sites": [["K", "2a", 0, 0, 0], ["K", "4i", 0.2415, 0, 0.7308], ["Co", "2d", 0, 0.5, 0.5], ["F", "4i", 0.2909, 0, 0.1975], ["F", "8j", 0.055, 0.2738, 0.349]], "relaxed_in": "r²SCAN+U (U = 2.3 eV on Co)", "starting_structure": "a calculated one from the Materials Cloud three-dimensional crystals database, as copied in the data set Massive Atomic Diversity"}, "values": {"has_imaginary_modes": true, "most_imaginary_frequency_cm-1": -54, "most_imaginary_at": "q = (0, 0, 1/2)", "highest_frequency_cm-1": 550, "optical_frequencies_at_gamma_cm-1": [19, 64, 82, 110, 112, 113, 129, 134, 142, 143, 151, 168, 185, 192, 195, 198, 242, 244, 263, 272, 283, 285, 378, 435, 473, 484, 522], "highest_longitudinal_frequency_at_gamma_cm-1": 550, "frequencies_at_zone_boundary_cm-1": {"q = (0, 0, 1/2)": [-54, 6, 59, 60, 63, 85, 94, 95, 104, 111, 137, 157, 157, 159, 170, 192, 195, 202, 204, 239, 256, 269, 271, 280, 303, 385, 452, 484, 522, 524], "q = (1, 0, 0)": [-52, 21, 54, 63, 71, 79, 86, 104, 108, 111, 130, 133, 135, 150, 168, 181, 188, 205, 206, 232, 240, 279, 282, 289, 309, 409, 454, 490, 490, 523], "q = (1, 0, 1/2)": [-47, 21, 39, 76, 80, 87, 93, 96, 107, 124, 135, 147, 153, 156, 173, 173, 185, 192, 194, 246, 247, 267, 280, 287, 300, 382, 439, 488, 525, 530], "q = (1/2, 1/2, 0)": [-31, 27, 62, 65, 68, 86, 103, 114, 116, 124, 144, 148, 159, 164, 175, 185, 186, 200, 218, 245, 248, 274, 277, 279, 289, 378, 447, 469, 523, 539], "q = (1/2, 1/2, 1/2)": [48, 58, 59, 60, 75, 78, 94, 94, 105, 107, 129, 146, 150, 157, 175, 188, 200, 208, 220, 252, 257, 285, 292, 305, 316, 392, 442, 474, 505, 521]}, "dispersion_cm-1": {"(ζ, 0, 0)": {"ζ = 0": [0, 0, 0, 19, 64, 82, 110, 113, 129, 133, 134, 142, 145, 168, 170, 185, 195, 195, 209, 242, 244, 263, 272, 284, 295, 378, 468, 484, 510, 522], "ζ = 1/2*": [-35, 34, 34, 55, 69, 70, 94, 108, 117, 127, 130, 137, 152, 160, 174, 180, 186, 199, 201, 237, 243, 273, 276, 285, 300, 387, 469, 487, 499, 523], "ζ = 1": [-52, 21, 54, 63, 71, 79, 86, 104, 108, 111, 130, 133, 135, 150, 168, 181, 188, 205, 206, 232, 240, 279, 282, 289, 309, 409, 454, 490, 490, 523]}, "(0, ζ, 0)": {"ζ = 0": [0, 0, 0, 19, 64, 110, 112, 113, 116, 129, 137, 142, 143, 151, 185, 190, 192, 198, 209, 242, 244, 263, 279, 283, 285, 378, 435, 473, 522, 550], "ζ = 1/2*": [-18, 26, 44, 48, 76, 98, 100, 106, 122, 127, 135, 152, 157, 166, 177, 184, 196, 201, 216, 238, 249, 260, 279, 287, 294, 384, 444, 470, 521, 538], "ζ = 1": [-52, 21, 54, 63, 71, 79, 86, 104, 108, 111, 130, 133, 135, 150, 168, 181, 188, 205, 206, 232, 240, 279, 282, 289, 309, 409, 454, 490, 490, 523]}, "(0, 0, ζ)": {"ζ = 0": [0, 0, 0, 19, 64, 82, 110, 113, 113, 129, 134, 142, 150, 153, 168, 185, 195, 197, 224, 242, 244, 263, 272, 283, 299, 378, 453, 484, 522, 525], "ζ = 1/4*": [-44, 36, 45, 65, 68, 83, 85, 103, 110, 114, 124, 142, 155, 167, 169, 191, 198, 203, 210, 239, 254, 264, 271, 281, 301, 381, 453, 484, 523, 523], "ζ = 1/2": [-54, 6, 59, 60, 63, 85, 94, 95, 104, 111, 137, 157, 157, 159, 170, 192, 195, 202, 204, 239, 256, 269, 271, 280, 303, 385, 452, 484, 522, 524]}}, "density_of_states": {"bin_width_cm-1": 40, "percent_of_modes": [5, 10, 13, 13, 14, 6, 11, 8, 0, 3, 0, 4, 4, 5], "percent_imaginary": 2.4}, "mean_frequency_cm-1": null, "zero_point_energy_meV_per_atom": null, "vibrational_entropy_J_per_K_mol_atoms": null, "isochoric_heat_capacity_J_per_K_mol_atoms": null}, "ground_state": {"method": "r²SCAN+U", "program": "our DFT code", "energy_above_hull_meV_per_atom": 6, "magnetic_order": "antiferromagnetic"}, "notes_on_the_results": {"notes": ["There are imaginary modes at 4 of the 6 wavevectors that were calculated. The lowest calculated mode is 54i cm⁻¹ at q = (0, 0, 1/2). It has 63% of its kinetic energy on F and 37% on K. F moves furthest. So the crystal would distort at 0 K, unless zero-point motion prevents it. Heat can make such a structure stable, which harmonic phonons can't show.", "The sums over the modes don't count as values, since they need every mode to be real. With every imaginary mode, which is 2.4% of all, taken as a real one of the same size, the sums over the zone give a mean frequency of 210 cm⁻¹, a zero-point energy of 39.0 meV per atom, and at 298 K an entropy of 32.7 and a heat capacity of 22.3 J/(K·mol of atoms). The lowest gap in the spectrum runs from 322 to 377 cm⁻¹.", "The forces are those of its calculated antiferromagnetic order at 0 K.", "Its d or f orbitals are ordered, and how its modes split depends on which of their states the search found.", "The remaining notes are on the crystal's structure and ground state.", "The crystal's relaxation began in space group Fm-3m with 10 atoms in the primitive cell, and didn't keep that symmetry.", "The crystal lies 6 meV per atom above another structure of this formula, one built by analogy with a form of Na₃NiF₆, in space group P2_1/c."]}, "run_times": {"this_property": ["Our DFT code, r²SCAN+U single point, 85 runs (spin-polarised): from 13 s (20 atoms, 64 k-points) to 64 s (40 atoms, 32 k-points) on 16 vCPUs (AMD EPYC), summing to 58 min.", "Our DFT code, PBEsol+U single point, 4 runs (20 atoms, spin-polarised): from 13 s (18 k-points, light settings) to 21 s (30 k-points) on 4 vCPUs (AMD EPYC), summing to 68 s.", "Our DFT code, PBEsol+U single point (20 atoms, 108 k-points, spin-polarised): 15 s on 16 vCPUs (AMD EPYC).", "Our DFT code, PBEsol+U search for the lowest filling of the orbitals, 2 runs (20 atoms, 15 k-points, spin-polarised, light settings): 19 to 61 s each on 4 vCPUs (AMD EPYC).", "Our DFT code, PBEsol+U relaxation (20 atoms, 30 k-points, spin-polarised, 4 steps): 13 s on 16 vCPUs (AMD EPYC).", "Our DFT code, PBEsol+U single point with band energies, 2 runs (20 atoms, 108 k-points, spin-polarised): 23 s (bands at 50 k-points) and 26 s (bands at 77 k-points) on 16 vCPUs (AMD EPYC).", "Our DFT code, PBEsol+U DFPT permittivity and Born charges with their ground state (20 atoms, 64 k-points, further k-points of its own for the field's response, spin-polarised): 2.2 min on 16 vCPUs (AMD EPYC).", "phonopy, phonon spectrum and thermal properties from given force constants (10 atoms): 3 s on 4 vCPUs (AMD EPYC).", "phonopy, phonon density of states from given force constants (10 atoms): 2 s on 4 vCPUs (AMD EPYC).", "phonopy, phonon dispersion from given force constants (10 atoms): 1 s on 4 vCPUs (AMD EPYC).", "Together these used 17 vCPU-hours."]}}